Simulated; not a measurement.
{"formula": "ScMn6Sn4Ge2", "space_group": "Amm2", "property": "Bader charges", "method": {"name": "r²SCAN, with Bader's analysis of the density", "program": "our DFT code", "known_error": "In our tests on over 100 crystals, our DFT code's and VASP's mean charges of an element differed by 0.01 e in the median, and by about 0.3 e at most, in perchlorates, where our DFT code's match a calculation with all the electrons."}, "notes": ["Sites are numbered by element in the order of the structure's list, and are given only where an element's atoms differ by 0.05 e or more.", "A Bader charge is not an oxidation state: in a salt it's usually smaller, and in an alloy it also counts how the atoms share the space.", "Our own script averages the atoms' charges, and gives any maximum of the density on a bond between two like atoms of a non-metal or metalloid to those atoms.", "Electrons between the atoms, as in an electride, count as an atom's unless the density has a maximum there.", "The values leave out spin–orbit coupling.", "The remaining notes are on the crystal's structure and ground state.", "r²SCAN puts grey tin, the reference for Sn, about 0.1 eV per atom too far below white tin, the metal (against the real difference in Mehl et al., arXiv:2010.07168). So a metal's formation energy can be about 0.1 eV too high for each Sn atom, as our fit to measured intermetallics also finds, with a wide scatter. That changes its energy above the hull only where elemental Sn is a competing phase.", "r²SCAN can give a metal moments that are too large, or that the real one lacks, and can choose the wrong order.", "r²SCAN's large moments on Mn made several metals' volumes over 5% too large in our tests."], "caution": "The crystal's structure or ground state is in some doubt; see the notes after the results.", "values": {"mean_charges_e": {"Sc": 1.47, "Mn": 0.33, "Sn": -0.6, "Ge": -0.53}, "charges_of_unlike_sites_e": {"Mn1": 0.37, "Mn2": 0.31, "Sn1": -0.83, "Sn2": -0.76, "Sn3": -0.41, "Ge1": -0.56, "Ge2": -0.49}, "mean_basin_volumes_Å3": {"Sc": 12.7, "Mn": 13.4, "Sn": 24.7, "Ge": 19.1}}, "structure": {"cell": {"a": 8.605, "b": 5.565, "c": 9.595}, "sites": [["Sc", "2a", 0, 0, 0], ["Mn", "4c", 0.2688, 0, 0.4981], ["Mn", "8f", 0.2619, 0.2489, 0.2482], ["Sn", "2a", 0, 0, 0.3329], ["Sn", "2a", 0, 0, 0.662], ["Sn", "4c", 0.3363, 0, 0.0015], ["Ge", "2b", 0.5, 0, 0.3212], ["Ge", "2b", 0.5, 0, 0.6698]], "relaxed_in": "r²SCAN", "starting_structure": "a calculated one from the Open Quantum Materials Database"}, "ground_state": {"method": "r²SCAN", "program": "our DFT code", "energy_above_hull_meV_per_atom": 58, "magnetic_order": "antiferromagnetic"}, "notes_on_the_results": {"notes": ["The remaining notes are on the crystal's structure and ground state.", "The crystal's structure is within 0.1 Å of space group Cmmm.", "The crystal's relaxation began in space group P6/mmm with 13 atoms in the primitive cell, and didn't keep that symmetry.", "Another structure of this formula, one from the Materials Project in space group P6/mmm, lies 45 meV per atom below the crystal.", "Against the structure on which the magnetic orders were first compared, the lowest one's relaxation strains the crystal by up to 1.2% and shifts atoms by up to 0.10 Å."]}, "run_times": {"this_property": ["Our DFT code, r²SCAN single point with Bader charges (26 atoms, 300 k-points, spin-polarised): 7.4 min on 16 vCPUs (Intel Xeon)."]}}